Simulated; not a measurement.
{"formula": "CuInSe2", "space_group": "I-42d", "property": "pair of antisites", "of": {"defect": "Cu and In on each other's sites", "charge": 0}, "method": {"name": "r²SCAN supercell, relaxed in a fixed cell", "program": "dft", "known_error": "It wasn't checked against measurement; in seven tests a larger cell changed it by up to 0.34 eV, and may change it by more where the two atoms aren't neighbours or leave their sites."}, "notes": ["Two nearby atoms of unlike elements, from among Cu and In, were exchanged in a supercell of 48 atoms that repeats every 10.9 Å, and all atoms were relaxed in the fixed cell.", "The remaining notes are on the crystal's structure and ground state.", "r²SCAN puts Cu's and Ag's filled d levels too high, so such a compound's gap is typically 0.6 to 1.1 eV too narrow, and can close."], "structure": {"cell": {"a": 5.803, "c": 11.672}, "sites": [["Cu", "4a", 0, 0, 0], ["In", "4b", 0, 0, 0.5], ["Se", "8d", 0.2203, 0.25, 0.125]], "relaxed_in": "r²SCAN", "starting_structure": "a measured one from the Crystallography Open Database"}, "values": {"energy_to_exchange_two_nearby_atoms_eV": 0.78}, "ground_state": {"method": "r²SCAN", "program": "dft", "energy_above_hull_meV_per_atom": 0, "magnetic_order": "none"}, "notes_on_the_results": {"notes": ["The cheapest pair is Cu–In (4.12 Å), whose exchange takes 0.78 eV.", "The mean distance to the atoms that were nearest to each site goes from 2.42 to 2.62 Å with In on Cu's site and from 2.62 to 2.42 Å with Cu on In's site.", "A learned potential (PET-OMat) gave DFT its first guesses, and found no other low minimum by pushing the atoms around this pair, leaving aside any in which it goes back. Also relaxed: Cu–In (4.10 Å), 0.03 eV higher."]}, "run_times": {"this_property": ["The learned potential PET-OMat, relaxations of a supercell with an antisite pair (48 atoms, 2 defect positions): 27 s on 16 vCPUs (AMD EPYC).", "r²SCAN relaxation in a fixed cell, 3 runs (48 atoms, 18 k-points, 4 steps): 6.7 to 11 min each on 16 vCPUs (AMD EPYC), summing to 25 min.", "r²SCAN single point, 7 runs: from 30 s (8 atoms, 840 k-points) to 45 min (48 atoms, 140 k-points) on 16 vCPUs, summing to 1.9 h.", "r²SCAN single point (8 atoms, 108 k-points): 26 s on 4 vCPUs (AMD EPYC).", "Together these used 37 vCPU-hours.", "Its runs, timed or not, include those on the perfect crystal."]}}